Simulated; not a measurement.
{"formula": "KGaSnSe4", "space_group": "I222", "property": "an insulator's quasiparticle gap, with spin–orbit coupling", "method": {"name": "G₀W₀ with spin–orbit coupling, starting from the crystal as relaxed in r²SCAN+rVV10", "program": "dft", "run_in": "G₀W₀ with spin–orbit coupling", "as_run": ["G₀W₀ from r²SCAN, by the DFT code, on the structure that r²SCAN+rVV10 relaxed in the DFT code, with the screening's full dependence on frequency and without phonons. Each band edge is then moved as spin–orbit coupling moves it in r²SCAN."], "by_quantity": ["band gap, least direct gap: G₀W₀ from r²SCAN, plus r²SCAN's shift by spin–orbit coupling"], "in_general": "One step of many-body perturbation theory corrects the band edges, usually r²SCAN's. With elements beyond Ni, each then moves as spin–orbit coupling moves it in r²SCAN. Excitons and phonons are left out. On 23 heavy-atom crystals it missed measured gaps by 0.2 eV on average and 0.9 at worst, mostly too wide. Beyond those, CsF's was 0.8 too narrow. Copper's filled d levels make gaps about 1 eV too narrow, probably partly because our basis is incomplete. The DFT code calculates the quasiparticle levels, and r²SCAN's with and without the coupling. Our own scripts extrapolate the first in plane waves and k-points, interpolate them onto the crystal's denser bands, and add the coupling's effect.", "caveats": ["No parameter was fitted to measurement, but r²SCAN is G₀W₀'s usual start here because it came nearest to measured gaps in tests, which may have included this crystal.", "The real crystal is tetragonal, of the TlSe type, with Ga and Sn mixed on one site and half its K sites empty. This is an ordered model of it, in I222."]}, "notes": ["G₀W₀ from r²SCAN, by the DFT code, on the structure that r²SCAN+rVV10 relaxed in the DFT code, with the screening's full dependence on frequency and without phonons. Each band edge is then moved as spin–orbit coupling moves it in r²SCAN."], "caution": "Some of these results are doubtful; see the notes after them.", "structure": {"cell": {"a": 6.434, "b": 8.118, "c": 8.126}, "sites": [["K", "2a", 0, 0, 0], ["Ga", "2c", 0, 0, 0.5], ["Sn", "2d", 0, 0.5, 0], ["Se", "8k", 0.2368, 0.1676, 0.662]], "relaxed_in": "r²SCAN+rVV10", "starting_structure": "a guess, made by ordering the partly filled sites of an entry of the Crystallography Open Database"}, "values": {"band_gap_by_G₀W₀_plus_r²SCAN's_shift_by_spin–orbit_coupling_in_eV": 3.24, "least_direct_gap_by_G₀W₀_plus_r²SCAN's_shift_by_spin–orbit_coupling_in_eV": 3.3, "excess_of_the_least_direct_gap_over_the_band_gap_by_G₀W₀_plus_r²SCAN's_shift_by_spin–orbit_coupling_in_eV": 0.06}, "notes_on_the_results": {"notes": ["Band gap in G₀W₀, with spin–orbit coupling: 3.24 eV, indirect, from Γ to the zone-boundary point k = (0, 0, 1). The least direct gap is 3.30 eV, at the zone-boundary point k = (0, 0, 1). Other k-points, in another valley or along a flat band, lie so near an edge in energy that whether the gap is direct is too close to tell. Taken at face value, the valence band is 0.04 eV lower at the zone-boundary point k = (0, 0.5, 0.5) than at Γ. Here k is in the reciprocal axes of the conventional cell. Without the coupling the band gap is 3.27 eV. The steps and the error that follow are of that gap.", "In r²SCAN without rVV10, G₀W₀'s two edge states lie 2.04 eV apart. With bare exact exchange in place of r²SCAN's exchange and correlation they would lie 8.2 eV apart, so screening takes back 4.9 eV. The quasiparticles' weights Z are 0.77 at the top and 0.80 at the bottom.", "Convergence: 64 k-points, with the screening and the empty bands cut off at 100 eV, give an unconverged 3.19 eV. Extrapolating the mesh, from 24 and 64 points, changes that by +0.01 eV. Extrapolating the basis, by runs with harder PAW files and cutoffs of up to 260 eV on a coarser mesh, and by a remainder that is fitted to higher cutoffs in small cells, changes it by +0.07 eV. An edge lies between the mesh's points, where the correction is interpolated. The numerical error is about ±0.05 eV, mostly from the basis."], "on_the_method": {"caveats": ["An edge lies between the mesh's points, where the correction is interpolated. The numerical error is about ±0.05 eV, mostly from the basis."], "uncertainty_of_the_calculation": {"band gap": "0.05 eV"}}}, "run_times": {"this_calculation": ["G₀W₀@r²SCAN quasiparticle energies with their ground state, 4 runs (7 atoms): from 8 s (4 k-points, 532 bands, 100 eV screening cutoff) to 31 s (24 k-points, 532 bands, 100 eV screening cutoff) on 4 vCPUs (AMD EPYC), summing to 84 s.", "G₀W₀@r²SCAN quasiparticle energies with their ground state, 2 runs (7 atoms): 23 s (4×4×4 k-mesh, 532 bands, 100 eV screening cutoff) and 43 s (4 k-points, 2,078 bands, 260 eV screening cutoff) on 16 vCPUs.", "r²SCAN+rVV10 single point with band energies, 2 runs (7 atoms, 45 k-points): 4 s (bands at 1 k-point) and 5 s (bands at 5 k-points) on 4 vCPUs (AMD EPYC).", "r²SCAN single point, 2 runs (7 atoms): 6 s (45 k-points) and 10 s (192 k-points) on 4 vCPUs (AMD EPYC).", "r²SCAN single point with band energies, 3 runs (7 atoms, 45 k-points): from 4 s (bands at 1 k-point) to 10 s (bands at 51 k-points) on 4 vCPUs (AMD EPYC), summing to 20 s.", "r²SCAN+SOC single point with band energies (7 atoms, 45 k-points, with a search for the band edges over many further k-points): 28 s on 16 vCPUs (AMD EPYC).", "Together these used 34 vCPU-minutes."]}}